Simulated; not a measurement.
{"formula": "NaY(BH4)4", "space_group": "C222_1", "property": "second-order optical susceptibility", "method": {"name": "r²SCAN perturbation theory to third order, for the electrons at low frequency with the ions held", "program": "The DFT code, with our own scripts for the figures over directions", "known_error": "In our tests on 17 crystals with gaps over 1.5 eV in r²SCAN, a main entry was typically 15% from the one measured with infrared light and at worst 3 times it, in NaNO₂, and small entries were far rougher."}, "notes": ["The response has local fields but no excitons, and keeps r²SCAN's own gap, which is about 6.5 eV on its k-mesh, though a mesh can miss the band edges.", "d is half of χ⁽²⁾, in Voigt's notation with x, y and z along a, b and c. Symmetry, and Kleinman's at low frequency, gives the entries that aren't listed, and all change sign in the inverted crystal.", "A powder's d is Kurtz and Perry's root mean square over orientations, which ignores phase matching. The largest d is a size, without its sign.", "Miller's ratio is the powder's d over the cube of the mean linear susceptibility.", "The groups that contain hydrogen are held in one orientation here. In a real crystal such groups often turn or are disordered, which can average their share of the effect away.", "The remaining notes are on the crystal's structure and ground state.", "The gap in r²SCAN is typically 20 to 30% too narrow, by our tests."], "caution": "Some of these results are doubtful; see the notes after them.", "structure": {"cell": {"a": 8.561, "b": 12.145, "c": 9.133}, "sites": [["Na", "4a", 0.0645, 0, 0], ["Y", "4b", 0, 0.6547, 0.25], ["B", "8c", 0.0019, 0.2276, 0.9698], ["B", "8c", 0.2382, 0.4614, 0.7508], ["H", "8c", -0.0003, 0.1729, 0.4211], ["H", "8c", 0.0314, 0.3241, 0.9998], ["H", "8c", 0.102, 0.1976, 0.8807], ["H", "8c", 0.125, 0.2255, 0.5942], ["H", "8c", 0.1411, 0.4948, 0.8395], ["H", "8c", 0.1438, 0.0149, 0.7433], ["H", "8c", 0.1755, 0.466, 0.6291], ["H", "8c", 0.236, 0.1362, 0.2764]], "relaxed_in": "r²SCAN", "starting_structure": "a calculated one from the Materials Project"}, "values": {"powder_d_pm_per_V": 0.03, "largest_d_with_pump_and_harmonic_polarised_alike_pm_per_V": 0.04, "light_polarised_for_that_d": "at θ = 55° from z and φ = 45° from x", "d_pm_per_V": {"d14": 0.03}, "refractive_indices_for_light_polarised": {"along a": 1.532, "along b": 1.523, "along c": 1.524}, "miller_ratio_pm_per_V": 0.013}, "ground_state": {"method": "r²SCAN", "program": "dft", "energy_above_hull_meV_per_atom": 14, "magnetic_order": "none"}, "notes_on_the_results": {"notes": ["A polar vibration, at 33 cm⁻¹, is too near zero to tell whether the crystal would distort."]}, "run_times": {"this_property": ["r²SCAN DFPT Raman tensors and χ⁽²⁾ with their ground state (44 atoms, 18 k-points, further k-points of its own for the field's response): 63 s on 16 vCPUs (AMD EPYC)."]}}